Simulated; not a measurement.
{"formula": "Cs2Ag2USe4", "space_group": "C2/m", "property": "orbital make-up of the electronic states", "method": {"name": "r²SCAN+rVV10, with Löwdin's projections of the states", "program": "our DFT code", "known_error": "In our tests on 61 crystals, our DFT code and VASP agreed within 0.05 eV on a centre and 1 point on a share nine times in ten, but another choice of orbitals often changes a share by 10 to 60% of itself, and typically moves a centre by 0.1 eV, or by 0.3 for an early metal's d and 0.7 for a metal's p."}, "notes": ["Our DFT code projects the states on free atoms' orbitals, made orthogonal by Löwdin's method, and our own script averages over energy, so counts and shares are approximate.", "A shell's centre is the mean energy of the middle 80% of its filled states, over all its element's atoms, and its marks are the means around their 10% and 90% points. Its count includes its share of the bonds, so a formally empty shell has one too.", "Energies are from the valence-band top, and states are counted down to −12 eV, or −17 for Cs 5p, U 6d and Se 4p. A shell may have gaps between its marks, so its centre is a mean and needn't be a level. Weight in a distant band can pull a mark far out, and the centre too.", "In reality the 5f states of U are much changed by spin–orbit coupling and by correlation, which are left out, so their figures are only a rough guide.", "The shares of the highest filled and the lowest empty state are means over any states that are degenerate with them. Those within 0.3 eV can differ, since a flatter band nearby can outweigh that state.", "The rest of the states lies in shells that aren't named, such as most elements' outer s, or in no orbital, as between the atoms. Most metals' empty p shells aren't projected on, so their neighbours' counts and shares take in part of that weight.", "The empty d shell of Cs isn't projected on, so the other atoms' shares take in part of that weight.", "The d shell of U is wide enough to take in part of the neighbours' states, so its weight in the filled states can be too high.", "These states are calculated without spin–orbit coupling, which would split Cs 5p and Se 4p.", "The remaining notes are on the crystal's structure and ground state.", "A partly filled 5f shell has several states in r²SCAN, and a calculation can end in one that is up to 0.1 eV per atom above the lowest, with another gap and another ranking of the magnetic orders.", "The ground state's moments on uranium are the spins alone, without the orbital moments that spin–orbit coupling brings. The real moments on uranium, and their order, may be quite different, or they may vanish.", "r²SCAN puts the filled 5f levels of uranium too high and the empty ones too low, so the real gap may be much wider than r²SCAN's.", "r²SCAN+rVV10 can choose the wrong magnetic order, or give one to a crystal that really has none."], "structure": {"cell": {"a": 15.557, "b": 4.296, "c": 8.415, "beta": 108.69}, "sites": [["Cs", "4i", 0.1355, 0, 0.5682], ["Ag", "4i", 0.3185, 0, 0.0188], ["U", "2a", 0, 0, 0], ["Se", "4i", 0.1889, 0, 0.1788], ["Se", "4i", 0.4873, 0, 0.2239]], "relaxed_in": "r²SCAN+rVV10", "starting_structure": "a calculated one from the Alexandria database"}, "values": {"filled_shells": {"Cs 5p": {"electrons_per_atom": 6.0, "centre_eV": -9.1, "lower_mark_eV": -9.4, "upper_mark_eV": -8.8}, "Ag 4d": {"electrons_per_atom": 9.8, "centre_eV": -4.15, "lower_mark_eV": -5.0, "upper_mark_eV": -2.2}, "U 6d": {"electrons_per_atom": 2.4, "centre_eV": null, "lower_mark_eV": null, "upper_mark_eV": -1.9}, "U 5f": {"electrons_per_atom": 2.9, "centre_eV": -0.79, "lower_mark_eV": -2.2, "upper_mark_eV": -0.2}, "Se 4p": {"electrons_per_atom": 4.8, "centre_eV": -2.65, "lower_mark_eV": -4.7, "upper_mark_eV": -1.2}}, "shares_within_0.3_eV_of_the_valence_band_top_percent": {"U 5f": 80, "Se 4p": 14, "U 6d": 2, "Ag 4d": 2, "the rest": 2}, "shares_within_0.3_eV_of_the_conduction_band_bottom_percent": {"U 5f": 83, "Se 4p": 12, "Ag 4d": 1, "U 6d": 1, "the rest": 4}, "shares_of_the_highest_filled_state_percent": {"U 5f": 74, "Se 4p": 22, "Ag 4d": 3, "the rest": 1}, "shares_of_the_lowest_empty_state_percent": {"U 5f": 82, "Se 4p": 12, "Ag 4d": 1, "the rest": 4}}, "ground_state": {"method": "r²SCAN+rVV10", "program": "our DFT code", "energy_above_hull_meV_per_atom": 0, "magnetic_order": "antiferromagnetic"}, "notes_on_the_results": {"notes": ["Part of U 6d lies far down, among the s bands, which pull its lower mark down to −12.9 eV, and can pull its centre too, which comes out at −4.33 eV, so neither is given as a value.", "The highest energy at which Cs 5p holds most of the states is −8.73 eV, and the next band begins 3.45 eV above that."]}, "run_times": {"this_property": ["Our DFT code, r²SCAN+rVV10 single point with density of states (18 atoms, 7×7×7 k-mesh, 14×14×14 k-mesh for the density of states, spin-polarised): 22 min on 32 vCPUs (Intel Xeon)."]}}